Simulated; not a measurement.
{"formula": "Rh5SnSi", "space_group": "P4/mmm", "property": "Bader charges", "method": {"name": "r²SCAN, with Bader's analysis of the density", "program": "our DFT code", "known_error": "In our tests on over 100 crystals, our DFT code's and VASP's mean charges of an element differed by 0.01 e in the median, and by about 0.3 e at most, in perchlorates, where our DFT code's match a calculation with all the electrons."}, "notes": ["Sites are numbered by element in the order of the structure's list, and are given only where an element's atoms differ by 0.05 e or more.", "A Bader charge is not an oxidation state: in a salt it's usually smaller, and in an alloy it also counts how the atoms share the space.", "Our own script averages the atoms' charges, and gives any maximum of the density on a bond between two like atoms of a non-metal or metalloid to those atoms.", "Electrons between the atoms, as in an electride, count as an atom's unless the density has a maximum there.", "The values leave out spin–orbit coupling."], "values": {"mean_charges_e": {"Rh": -0.37, "Sn": 0.9, "Si": 0.95}, "charges_of_unlike_sites_e": {"Rh1": -0.27, "Rh2": -0.4}, "mean_basin_volumes_Å3": {"Rh": 16.1, "Sn": 14.2, "Si": 9.4}}, "structure": {"cell": {"a": 4.014, "c": 6.461}, "sites": [["Rh", "1a", 0, 0, 0], ["Rh", "4i", 0, 0.5, 0.2907], ["Sn", "1c", 0.5, 0.5, 0], ["Si", "1b", 0, 0, 0.5]], "relaxed_in": "r²SCAN", "starting_structure": "a calculated one from the Alexandria database"}, "ground_state": {"method": "r²SCAN", "program": "our DFT code", "energy_above_hull_meV_per_atom": 86, "magnetic_order": "none"}, "run_times": {"this_property": ["Our DFT code, r²SCAN single point with Bader charges (7 atoms, 810 k-points): 33 s on 4 vCPUs (Intel Xeon)."]}}